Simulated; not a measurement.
{"material": "amorphous SiO₂/largely crystalline HfO₂ with an oxide layer of 75% Sr and 25% Y", "family": "dipole layers between amorphous silica and largely crystalline hafnia", "design": {"dopant": "Y", "codopant": "Sr", "share": 75}, "added_cations_1e14_per_cm2": {"Sr": 5.44, "Y": 1.81}, "method": "Learned potentials made this structure. NEP89 quenched the two films, and PET-MAD relaxed them, and then, with every mass set to 25 u, melted the middle of the stack at 5000 K, held it at 3200 K for 4.5 ps, cooled it to 1400 K in 9 ps and then to 100 K, and relaxed it. r²SCAN at 500 eV (PAW, Γ point, dipole correction) then relaxed it for up to 12 steps, towards 0.12 eV/Å. Atoms tagged 0 stayed where the potentials put them, and those tagged 2 moved as one body. The undoped stacks' and crystalline oxides' values were calculated beforehand in the DFT code, with the same PAW files. A threshold shift is the vacuum step of a blank, which is the same stack with a layer of HfO₂, less this stack's.", "check_against_measurements": "This method missed its check: for six elements, differences between mean shifts were 0.32 V off, where 0.25 was allowed and predicting no change gives 0.44. That supports a large change's direction, and not its size. The other quantities are unchecked. Measured with Sr alone, in other stacks: the most negative of five caps of unknown dose (Kirsch et al., Applied Physics Letters, 2008), whose shifts were 0.25 to 0.6 V in size (Sivasubramani et al., VLSI Symposium 2007). Measured with Y alone, in other stacks: −0.14 V for 0.1 nm of its oxide, and −0.22 V for 0.7 nm (Zheng et al., IEEE Transactions on Electron Devices, 2022).", "limits": "There is no silicon channel, gate metal or fixed charge, and the layer was put at the interface by hand. The potentials have no explicit long-range electrostatics. PET-MAD's energies favour large dipoles more than r²SCAN's do, so it probably exaggerates differences between layers. The slab's free faces can set its gap. The melt's height is fixed by an assumed volume for each oxide, which the added thickness mostly repeats.", "note": "This is one small glass. Its step scatters from glass to glass by 0.6 to 1.2 V, depending on the layer, so only the mean of many is a prediction. A state's shares are as the DFT code divides it among the atoms, and another division would give other shares.", "zero_of_the_shifts": "The blank only adds HfO₂ to HfO₂, which should shift nothing, yet its vacuum step lies 0.26 ± 0.05 V from that of the stack with no layer, for an unknown cause. So the zero of these shifts is unsure by about that much, and those from the blank were mostly more negative than the measured ones.", "threshold_shift_of_all_cells_V": {"mean": -1.021, "standard_error": 0.069, "cells": 126, "mean_from_the_stack_with_no_layer": -0.76}, "r2SCAN": {"vacuum_step_hafnia_less_silica_eV": -1.058, "slab_gap_eV": 4.026, "highest_filled_state_shares": {"O": 0.94, "Si": 0.0, "Hf": 0.03, "Y": 0.01, "Sr": 0.02}, "lowest_empty_state_shares": {"O": 0.43, "Si": 0.0, "Hf": 0.57, "Y": 0.0, "Sr": 0.0}, "threshold_shift_V": -0.622, "largest_force_left_eV_per_angstrom": 0.087, "dopants": {"Sr": {"effective_coordination_number": 5.34, "oxygen_bond_angstrom": 2.527, "share_of_its_oxygens_on_Si": 0.43, "share_of_its_oxygens_on_Hf": 0.57}, "Y": {"effective_coordination_number": 5.51, "oxygen_bond_angstrom": 2.305, "share_of_its_oxygens_on_Si": 0.31, "share_of_its_oxygens_on_Hf": 0.69}}, "Si_O_Si_bridges": 44, "oxygens_on_one_Si": 8, "O_O_bonds": 0}, "structure_from_the_learned_potentials": {"cell_angstrom": [10.5, 10.5, 29.0], "elements": "O O Si O O Si O Si Si O O O Si O O O O O O O O O O Si O O O O O Si Si O Si Si O O O O Si O O O O Si Si O Si Si Si O O Si Si O Si O O O Si O O O Si O Si O O Si O O O Si O O Hf O O O Hf O Hf O O O O O O Hf O O Hf O O O O O Hf O Hf O Hf O Hf O Hf Hf O Hf Hf Hf O Hf O O Hf O O Hf O Hf O Hf O O O O O O O O Hf Hf O Hf O O O O Hf O Hf O O O O Y Sr O Y Sr O O Sr Sr O O Sr O O O Sr", "tags": "10111001000001111011110001100110010111100010001010000010110100100001101012122121121112211211112112221122221222212121212211221221111211122221121211111111111111111", "positions_angstrom": [[7.029, 6.206, 10.538], [4.267, 9.809, 8.671], [1.458, 1.305, 11.316], [8.354, 2.091, 11.772], [0.29, 2.242, 10.601], [1.011, 0.326, 6.624], [6.202, 9.382, 6.751], [8.063, 2.994, 13.132], [4.406, 6.244, 7.093], [1.91, 1.123, 5.522], [3.037, 5.492, 7.483], [6.726, 3.792, 5.063], [10.164, 8.204, 6.511], [1.038, 6.374, 9.918], [9.39, 3.303, 13.958], [0.817, 0.286, 12.318], [8.98, 4.25, 10.517], [7.624, 4.59, 7.481], [2.411, 8.742, 10.138], [6.21, 9.894, 13.42], [1.755, 3.692, 14.235], [2.49, 0.814, 10.146], [8.337, 10.475, 7.741], [10.288, 6.881, 9.053], [7.386, 8.302, 8.79], [2.167, 4.111, 9.302], [7.302, 8.499, 11.536], [5.408, 3.419, 7.345], [9.9, 5.67, 8.047], [3.807, 7.441, 13.983], [5.944, 8.69, 12.428], [10.489, 1.35, 7.329], [3.357, 1.663, 6.049], [2.219, 5.373, 10.342], [8.288, 2.269, 6.41], [2.513, 2.242, 12.188], [3.518, 6.382, 10.443], [2.037, 4.793, 11.854], [7.715, 7.646, 10.235], [9.252, 4.658, 5.559], [2.946, 2.609, 7.33], [0.332, 9.541, 5.898], [4.221, 3.765, 13.335], [2.288, 4.052, 7.658], [7.985, 3.82, 6.091], [8.599, 2.178, 9.045], [7.448, 4.698, 10.854], [4.647, 9.438, 7.13], [2.742, 10.036, 9.212], [0.233, 6.815, 5.876], [1.908, 10.267, 7.848], [6.268, 4.406, 8.334], [8.918, 1.454, 7.648], [4.84, 5.424, 5.727], [2.678, 3.708, 12.904], [10.433, 8.205, 8.125], [2.84, 7.622, 12.653], [6.445, 3.869, 9.853], [7.622, 9.087, 7.405], [9.279, 7.31, 10.232], [4.16, 0.255, 6.277], [5.475, 5.844, 8.301], [9.241, 2.622, 10.476], [4.175, 7.852, 6.883], [10.364, 5.351, 6.514], [8.543, 8.26, 6.352], [1.026, 4.237, 6.657], [3.366, 7.873, 11.123], [4.736, 8.761, 11.309], [4.233, 2.712, 5.133], [6.97, 2.507, 14.229], [5.255, 3.833, 5.748], [9.634, 7.765, 20.42], [6.602, 0.731, 23.877], [8.448, 2.637, 20.018], [6.606, 4.23, 23.887], [1.351, 0.729, 23.877], [9.284, 4.45, 16.542], [2.647, 9.471, 23.508], [6.664, 4.609, 16.748], [8.653, 5.963, 20.144], [9.373, 2.479, 22.118], [4.581, 0.536, 20.213], [1.286, 2.512, 17.159], [1.481, 10.093, 16.555], [9.044, 7.731, 23.929], [6.651, 5.977, 21.925], [5.63, 4.152, 18.531], [6.943, 2.176, 18.575], [6.647, 9.48, 21.92], [3.334, 5.943, 19.994], [8.953, 0.711, 20.38], [6.718, 9.689, 18.789], [7.445, 7.16, 19.002], [6.652, 2.487, 21.923], [4.579, 5.986, 18.308], [0.405, 4.219, 18.118], [1.399, 5.975, 21.925], [2.649, 2.474, 23.511], [6.603, 7.732, 23.878], [8.482, 9.364, 19.82], [9.843, 4.205, 20.335], [7.899, 9.477, 23.503], [4.119, 9.473, 22.118], [10.485, 0.728, 22.403], [7.9, 2.477, 23.507], [6.467, 7.463, 16.634], [7.9, 5.978, 23.51], [2.648, 5.972, 23.512], [10.484, 7.728, 22.404], [3.793, 7.725, 23.935], [5.452, 0.835, 18.417], [3.797, 4.223, 23.937], [9.361, 0.891, 16.137], [5.234, 7.725, 22.407], [4.015, 9.439, 18.136], [4.122, 5.975, 22.124], [0.262, 0.717, 17.751], [1.351, 7.724, 23.88], [10.488, 4.228, 22.408], [4.766, 4.379, 20.336], [3.005, 9.582, 20.025], [9.044, 0.725, 23.928], [9.371, 9.479, 22.112], [7.414, 4.435, 19.561], [3.792, 0.72, 23.93], [1.402, 2.484, 21.924], [4.863, 7.727, 20.322], [1.955, 4.767, 19.29], [4.47, 2.709, 17.76], [5.585, 7.896, 18.399], [5.238, 4.227, 22.411], [2.333, 7.714, 19.626], [3.474, 10.233, 16.144], [9.611, 2.462, 18.414], [4.124, 2.477, 22.124], [1.398, 9.476, 21.921], [9.047, 4.226, 23.931], [5.233, 0.725, 22.405], [9.706, 6.002, 18.433], [8.11, 6.169, 17.052], [1.355, 4.227, 23.886], [9.594, 9.541, 18.236], [9.372, 5.978, 22.121], [1.421, 5.193, 16.701], [8.151, 2.688, 16.323], [0.686, 1.349, 14.418], [3.65, 8.809, 14.843], [2.885, 3.562, 16.165], [7.56, 9.424, 15.627], [7.295, 4.367, 12.452], [9.125, 7.202, 15.774], [0.087, 5.377, 14.664], [5.814, 5.163, 14.402], [3.627, 6.108, 14.811], [1.568, 0.14, 19.269], [0.799, 7.752, 17.694], [5.469, 0.296, 16.468], [5.41, 7.401, 13.36], [3.208, 1.409, 15.172], [4.888, 1.41, 13.347]]}, "structure_after_r2SCAN": {"cell_angstrom": [10.5, 10.5, 29.0], "elements": "O O Si O O Si O Si Si O O O Si O O O O O O O O O O Si O O O O O Si Si O Si Si O O O O Si O O O O Si Si O Si Si Si O O Si Si O Si O O O Si O O O Si O Si O O Si O O O Si O O Hf O O O Hf O Hf O O O O O O Hf O O Hf O O O O O Hf O Hf O Hf O Hf O Hf Hf O Hf Hf Hf O Hf O O Hf O O Hf O Hf O Hf O O O O O O O O Hf Hf O Hf O O O O Hf O Hf O O O O Y Sr O Y Sr O O Sr Sr O O Sr O O O Sr", "tags": "10111001000001111011110001100110010111100010001010000010110100100001101012122121121112211211112112221122221222212121212211221221111211122221121211111111111111111", "positions_angstrom": [[7.012, 6.202, 10.488], [4.267, 9.809, 8.671], [1.448, 1.333, 11.281], [8.266, 2.081, 11.742], [0.253, 2.274, 10.612], [1.011, 0.326, 6.624], [6.202, 9.382, 6.751], [7.844, 2.969, 13.077], [4.406, 6.244, 7.093], [1.91, 1.123, 5.522], [3.037, 5.492, 7.483], [6.726, 3.792, 5.063], [10.164, 8.204, 6.511], [1.042, 6.38, 9.9], [9.113, 3.329, 13.96], [0.832, 0.302, 12.28], [8.938, 4.256, 10.557], [7.624, 4.59, 7.481], [2.354, 8.74, 10.044], [6.105, 9.991, 13.277], [1.385, 3.742, 14.056], [2.48, 0.837, 10.116], [8.337, 10.475, 7.741], [10.288, 6.881, 9.053], [7.386, 8.302, 8.79], [2.169, 4.104, 9.293], [7.259, 8.471, 11.532], [5.408, 3.419, 7.345], [9.9, 5.67, 8.047], [3.635, 7.581, 13.873], [5.86, 8.749, 12.336], [10.489, 1.35, 7.329], [3.357, 1.663, 6.049], [2.237, 5.391, 10.296], [8.288, 2.269, 6.41], [2.502, 2.316, 12.093], [3.536, 6.399, 10.347], [2.069, 4.866, 11.813], [7.707, 7.643, 10.229], [9.252, 4.658, 5.559], [2.946, 2.609, 7.33], [0.332, 9.541, 5.898], [3.934, 3.769, 13.622], [2.288, 4.052, 7.658], [7.985, 3.82, 6.091], [8.599, 2.178, 9.045], [7.394, 4.697, 10.833], [4.647, 9.438, 7.13], [2.742, 10.057, 9.197], [0.233, 6.815, 5.876], [1.908, 10.267, 7.848], [6.268, 4.406, 8.334], [8.918, 1.454, 7.648], [4.84, 5.424, 5.727], [2.496, 3.735, 12.897], [10.433, 8.205, 8.125], [2.733, 7.688, 12.502], [6.42, 3.845, 9.835], [7.622, 9.087, 7.405], [9.274, 7.301, 10.238], [4.16, 0.255, 6.277], [5.475, 5.844, 8.301], [9.2, 2.626, 10.489], [4.175, 7.852, 6.883], [10.364, 5.351, 6.514], [8.543, 8.26, 6.352], [1.026, 4.237, 6.657], [3.335, 7.89, 11.009], [4.703, 8.775, 11.171], [4.233, 2.712, 5.133], [6.728, 2.459, 14.12], [5.255, 3.833, 5.748], [9.255, 7.938, 20.198], [6.178, 0.91, 23.649], [8.121, 2.81, 19.797], [6.181, 4.409, 23.659], [0.927, 0.908, 23.649], [8.967, 4.653, 16.319], [2.223, 9.65, 23.28], [6.369, 4.762, 16.574], [8.314, 6.126, 19.907], [8.948, 2.658, 21.89], [4.245, 0.701, 19.985], [0.95, 2.657, 16.967], [1.108, 10.209, 16.378], [8.62, 7.91, 23.701], [6.226, 6.156, 21.697], [5.302, 4.322, 18.329], [6.612, 2.317, 18.392], [6.223, 9.66, 21.692], [2.992, 6.129, 19.752], [8.753, 0.885, 20.106], [6.401, 9.856, 18.545], [7.088, 7.295, 18.766], [6.227, 2.666, 21.695], [4.258, 6.153, 18.082], [0.09, 4.386, 17.858], [0.975, 6.154, 21.697], [2.225, 2.654, 23.283], [6.179, 7.911, 23.65], [8.153, 9.548, 19.596], [9.498, 4.377, 20.109], [7.474, 9.656, 23.275], [3.695, 9.652, 21.89], [10.061, 0.908, 22.175], [7.476, 2.656, 23.279], [6.149, 7.619, 16.402], [7.475, 6.156, 23.282], [2.224, 6.151, 23.284], [10.06, 7.906, 22.176], [3.368, 7.904, 23.707], [5.11, 1.006, 18.186], [3.373, 4.402, 23.709], [9.039, 1.01, 15.99], [4.809, 7.904, 22.179], [3.69, 9.592, 17.926], [3.698, 6.154, 21.896], [-0.074, 0.88, 17.608], [0.927, 7.903, 23.652], [10.064, 4.407, 22.18], [4.394, 4.553, 20.106], [2.682, 9.72, 19.822], [8.62, 0.904, 23.7], [8.946, 9.658, 21.884], [7.068, 4.587, 19.377], [3.368, 0.898, 23.702], [0.978, 2.664, 21.696], [4.477, 7.925, 20.084], [1.62, 4.967, 19.033], [4.156, 2.873, 17.55], [5.267, 8.051, 18.159], [4.814, 4.406, 22.183], [1.974, 7.886, 19.378], [3.099, 10.336, 16.002], [9.251, 2.658, 18.168], [3.7, 2.656, 21.896], [0.973, 9.655, 21.693], [8.623, 4.405, 23.703], [4.809, 0.904, 22.177], [9.382, 6.178, 18.216], [7.807, 6.346, 16.835], [0.93, 4.406, 23.658], [9.259, 9.664, 18.017], [8.948, 6.157, 21.893], [1.101, 5.348, 16.441], [7.88, 2.838, 16.167], [0.371, 1.413, 14.331], [3.412, 8.992, 14.637], [2.605, 3.695, 15.951], [7.337, 9.62, 15.507], [7.12, 4.355, 12.402], [8.845, 7.378, 15.582], [-0.228, 5.504, 14.434], [5.584, 5.288, 14.302], [3.417, 6.272, 14.72], [1.266, 0.309, 19.062], [0.467, 7.893, 17.424], [5.113, 0.467, 16.232], [5.253, 7.52, 13.296], [2.816, 1.519, 15.085], [4.64, 1.382, 13.455]]}, "run_times": ["melt and quench of 2 cells with the learned potential PET-MAD, 64 runs (161 atoms): 2,506 to 7,075 s each on 4 vCPUs (AMD EPYC, Intel Xeon).", "r²SCAN relaxation, 128 runs (161 atoms): 135 to 1,122 s each on 16 vCPUs (AMD EPYC, Intel Xeon).", "HSE06 single point, 4 runs (161 atoms): 545 to 1,214 s each on 16 vCPUs (AMD EPYC, Intel Xeon)."]}